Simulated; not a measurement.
{"formula": "LiTlNpSe3", "space_group": "Cmcm", "property": "effective masses", "method": {"name": "r²SCAN+rVV10 without spin–orbit coupling or phonons, as the bare bands' conductivity masses, averaged over each edge's carriers at 300 K", "program": "The DFT code and BoltzTraP2 26.3.1", "known_error": "We have no test on magnets or on bands as narrow as its electrons', whose masses depend strongly on the functional, and whose real carriers often hop as small polarons."}, "notes": ["A carrier's mass is the harmonic mean over directions.", "The distance to the next band is the least at one k-point, among the states within 0.1 eV of the edge.", "A density-of-states mass is that of one band with both spins which would hold as many carriers.", "The moments are held in their order, which a real crystal may have lost at 300 K. Another order, even of nearly the same energy, can halve or double a heavy mass.", "In reality an actinide's 5f bands are much changed by spin–orbit coupling and by correlation, which are left out, so the figures for any edge that is made of them are only a rough guide.", "Coordinates of k are in the reciprocal axes of the conventional cell.", "The remaining notes are on the crystal's structure and ground state.", "A partly filled 5f shell has several states in r²SCAN, and a calculation can end in one that is up to 0.1 eV per atom above the lowest, with another gap and another ranking of the magnetic orders.", "The ground state's moments on neptunium are the spins alone, without the orbital moments that spin–orbit coupling brings. The real moments on neptunium, and their order, may be quite different, or they may vanish.", "r²SCAN puts the filled 5f levels of neptunium too high and the empty ones too low, so the real gap may be much wider than r²SCAN's. The ground state leaves out spin–orbit coupling, which may narrow or close its gap.", "r²SCAN+rVV10 can choose the wrong magnetic order, or give one to a crystal that really has none."], "caution": "Some of these results are doubtful; see the notes after them.", "values": {"electron_mass_mₑ": 3.2, "electron_masses_by_direction_mₑ": {"along c": 1.6, "along a": 3.5, "along b": 22}, "electron_density_of_states_mass_mₑ": 3.9, "effective_density_of_conduction_states_at_300_K_per_cm3": 1.9e+20, "conduction_bottom_at": "zone-boundary point k = (0.5, 0.5, 0)", "distance_to_the_next_conduction_band_of_its_spin_eV": 0.05, "distance_to_the_conduction_bottom_of_the_other_spin_eV": 1.0, "hole_mass_mₑ": 2.3, "hole_masses_by_direction_mₑ": {"along a": 1.6, "along b": 2.7, "along c": 3.1}, "hole_density_of_states_mass_mₑ": 2.5, "effective_density_of_valence_states_at_300_K_per_cm3": 1e+20, "valence_top_at": "near k = (0.43, 1, 0)", "distance_to_the_next_valence_band_of_its_spin_eV": 0.0, "distance_to_the_valence_top_of_the_other_spin_eV": 0.18}, "structure": {"cell": {"a": 4.198, "b": 13.794, "c": 10.937}, "sites": [["Li", "4c", 0, 0.4539, 0.25], ["Tl", "4c", 0, 0.7366, 0.25], ["Np", "4a", 0, 0, 0], ["Se", "4c", 0, 0.0575, 0.25], ["Se", "8f", 0, 0.3682, 0.0481]], "relaxed_in": "r²SCAN+rVV10", "starting_structure": "a calculated one from the Open Quantum Materials Database"}, "ground_state": {"method": "r²SCAN+rVV10", "program": "dft", "energy_above_hull_meV_per_atom": 16, "magnetic_order": "ferromagnetic", "kind_of_order_is_decided_in_this_method": false}, "notes_on_the_results": {"notes": ["The conduction band comes within 0.02 eV of its bottom at a point near k = (0.43, 1, 0) too.", "HSE06 puts the valence top at Γ, so the holes' masses may differ from these.", "The gap of these bands, 0.74 eV, is well under HSE06's, 1.50, so their edges may be other states than the real ones, or have other shapes.", "The remaining notes are on the crystal's structure and ground state.", "The magnetic order is undecided, since the states that were compared may fill their orbitals differently."]}, "run_times": {"this_property": ["r²SCAN+rVV10 single point with band energies, 6 runs (12 atoms, 144 k-points, spin-polarised): from 2.6 min (bands at 42 k-points) to 8.2 min (bands at 1 k-point) on 16 vCPUs, summing to 28 min.", "BoltzTraP2, band interpolation and Boltzmann transport (12 atoms, 13 bands, 496 irreducible k-points): 6 s on 4 vCPUs (AMD EPYC).", "Together these used 7.5 vCPU-hours."]}}